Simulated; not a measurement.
{"material": "Cu(001) on LaScO₃(100) (orthorhombic perovskite structure)", "family": "metal films on oxides and halides", "design": {"metal": "Cu(001)", "substrate": "LaScO3(100)"}, "interface": "Cu(001) on LaScO₃(100) (orthorhombic perovskite structure)", "metal_structure": "fcc", "model": "A clean film on a clean face, at 0 K. It is strained to a common cell with at least six of its atoms to a layer, and never to a smaller one or a multiple of that, even where the two lattices match, so it usually meets the face at many different sites. The work of adhesion is the work to part them, or twice the metal's surface energy if that is less. The contact angle follows from it by the Young–Dupré equation.", "method": "r²SCAN+rVV10 with PAW at 450 eV, in the DFT code. The learned potential PET-MAD searched for the face's reconstruction and the film's placing, and DFT relaxed the lowest that it found, with the ceramic's lower half held and the film's outer layers rigid. There is no dipole correction. Each material's crystal and surface energy, and an insulator's band edges, were calculated once beforehand, and aren't among this design's timed runs.", "check_against_measurements": {"summary": "The work of adhesion was compared with published wetting, mostly read at second hand (Harding 1970, Ogino 1973, Li 1992, Gladkikh 2015, and others). Nearly all is of liquid drops, whose works were divided by 0.78, the median ratio of the liquids' measured tensions to the calculated surface energies. On 46 pairs, changes were 0.73 J/m² off, against 0.84 for predicting none, but changes of substrate alone were no better than predicting none, and Fe, Co and Ni on silica came out about 1 J/m² too low. So the least change is supported only for a change of metal. A single contact angle, fitted to all pairs, does better, at 0.60. Pairs that reacted in the laboratory were left out, though some are allowed here, such as Ti on MgO. The angle was not scored, and the height and the barrier are unchecked. Three pairs that were found later, on Y₂O₃ and BaTiO₃, were missed by 0.4 to 0.6 J/m², and leave those figures nearly as they are. Only 16 of the listed crystals were compared, so the rest are unchecked, as are films of Sb, Bi and compounds.", "properties": {"work of adhesion": {"bar": "missed, with an error in a change of 0.73 J/m² where at most 0.45 was allowed, and 73% of signs right where 80% were needed", "least_change_taken_as_resolved": "0.8 J/m²"}}, "failed": {"a work of adhesion's change between two substrates": "an error in a change of 0.68 J/m², against a bar of 0.45 and 0.60 for predicting no change"}}, "work_of_adhesion_J_per_m2": 1.27, "work_to_part_J_per_m2": 1.27, "work_to_part_before_sides_relax_J_per_m2": 1.57, "work_to_part_by_PET_MAD_J_per_m2": 0.94, "given_back_as_sides_relax_J_per_m2": {"film": 0.09, "ceramic": 0.21}, "contact_angle_degrees": 112, "metal_surface_energy_J_per_m2": 2.02, "ceramic_surface_energy_mean_of_both_faces_J_per_m2": 1.45, "first_layer_above_highest_ceramic_atom_angstrom": 1.76, "first_layer_to_nearest_ceramic_atom": {"Cu–O": {"least_angstrom": 1.93, "mean_angstrom": 2.6, "film_atoms": 15, "film_atoms_near_the_least": 7, "near_means_within_angstrom": 0.35}, "Cu–La": {"least_angstrom": 2.92, "mean_angstrom": 3.46, "film_atoms": 15, "film_atoms_near_the_least": 4, "near_means_within_angstrom": 0.35}, "Cu–Sc": {"least_angstrom": 2.85, "mean_angstrom": 3.45, "film_atoms": 15, "film_atoms_near_the_least": 4, "near_means_within_angstrom": 0.35}}, "in_the_top_angstrom_of_a_cell_of_the_bare_face": "4 O, 1 La and 2 Sc", "area_angstrom2": 91.4, "film_principal_strains": [0.0061, -0.0443], "angle_as_laid_between_film_shortest_in_plane_bond_and_face_shortest_repeat_degrees": 25.4, "k_mesh": [5, 2, 1], "electron_barrier_with_HSE06_edges_eV": 2.29, "ceramic_HSE06_gap_on_its_mesh_eV": 5.86, "barrier_range_over_the_middle_atoms_eV": 0.29, "barrier_definition": "The bulk's HSE06 conduction edge, lined up on the electrostatic potential at the slab's middle atoms, less the slab's r²SCAN+rVV10 Fermi level. The range is the span of those atoms' line-ups. That span is between single sites of a thin, relaxed slab, and isn't the mean's error. In 173 test designs the innermost atoms alone moved the mean by at most about 0.25 eV.", "bulk_HSE06_and_r2SCAN_edges_seconds_on_16_CPUs": 309, "crystals": ["LaScO₃ is indexed in Pnma, with a = 5.776 Å, b = 8.071 Å, c = 5.665 Å, as DFT relaxed it. It started from the Crystallography Open Database's entry 1532823, which PET-MAD relaxed first."], "structure_relaxed_by_PET_MAD": {"cell_angstrom": [[0.0, 5.665, 0.0], [-16.143, 0.0, 0.0], [0.0, 0.0, 28.86]], "elements": ["O", "O", "O", "O", "La", "La", "O", "O", "Sc", "Sc", "Sc", "Sc", "O", "O", "La", "La", "O", "O", "O", "O", "O", "O", "O", "O", "La", "La", "O", "O", "Sc", "Sc", "Sc", "Sc", "O", "O", "La", "La", "O", "O", "O", "O", "O", "O", "O", "O", "La", "La", "O", "O", "Sc", "Sc", "Sc", "Sc", "O", "O", "La", "La", "O", "O", "O", "O", "O", "O", "O", "O", "La", "La", "O", "O", "Sc", "Sc", "Sc", "Sc", "O", "O", "La", "La", "O", "O", "O", "O", "Cu", "Cu", "Cu", "Cu", "Cu", "Cu", "Cu", "Cu", "Cu", "Cu", "Cu", "Cu", "Cu", "Cu", "Cu", "Cu", "Cu", "Cu", "Cu", "Cu", "Cu", "Cu", "Cu", "Cu", "Cu", "Cu", "Cu", "Cu", "Cu", "Cu", "Cu", "Cu", "Cu", "Cu", "Cu", "Cu", "Cu", "Cu", "Cu", "Cu", "Cu", "Cu", "Cu", "Cu", "Cu", "Cu", "Cu", "Cu", "Cu", "Cu", "Cu", "Cu", "Cu", "Cu", "Cu", "Cu", "Cu", "Cu", "Cu", "Cu"], "positions_angstrom": [[-4.155, 0.891, 5.501], [-12.227, 0.891, 5.501], [-7.952, 0.891, 5.5], [-16.024, 0.891, 5.5], [-2.018, 0.109, 6.211], [-10.09, 0.109, 6.211], [-6.054, 3.338, 6.114], [-14.126, 3.338, 6.114], [-16.042, 2.668, 6.434], [-7.97, 2.668, 6.434], [-4.138, 2.668, 6.433], [-12.209, 2.668, 6.433], [-2.018, 2.457, 6.499], [-10.09, 2.457, 6.499], [-6.055, 5.635, 6.536], [-14.126, 5.635, 6.536], [-3.653, 4.466, 7.526], [-11.725, 4.466, 7.526], [-0.382, 4.466, 7.526], [-8.454, 4.466, 7.526], [-4.447, 1.719, 8.154], [-12.518, 1.719, 8.154], [-7.659, 1.718, 8.153], [-15.73, 1.718, 8.153], [-2.019, 2.933, 8.971], [-10.09, 2.933, 8.971], [-6.054, 5.099, 9.076], [-14.125, 5.099, 9.076], [-16.12, 5.636, 9.234], [-8.049, 5.636, 9.234], [-4.059, 5.636, 9.233], [-12.13, 5.636, 9.233], [-2.018, 0.529, 9.326], [-10.09, 0.529, 9.326], [-6.054, 2.774, 9.602], [-14.125, 2.774, 9.602], [-3.618, 3.99, 10.446], [-11.69, 3.99, 10.446], [-0.418, 3.99, 10.446], [-8.489, 3.99, 10.446], [-4.426, 1.145, 11.011], [-12.506, 1.148, 10.986], [-7.664, 1.144, 11.005], [-15.756, 1.146, 10.997], [-2.008, 5.607, 11.814], [-10.094, 5.61, 11.84], [-6.041, 3.358, 12.05], [-14.136, 3.354, 12.04], [-0.023, 2.822, 12.174], [-8.086, 2.82, 12.176], [-4.008, 2.823, 12.181], [-12.092, 2.819, 12.165], [-2.022, 2.267, 12.357], [-10.084, 2.279, 12.344], [-6.054, 0.072, 12.433], [-14.121, 0.079, 12.422], [-3.586, 4.549, 13.348], [-11.72, 4.564, 13.265], [-0.438, 4.563, 13.31], [-8.463, 4.542, 13.32], [-4.381, 1.689, 13.973], [-12.509, 1.658, 13.892], [-7.666, 1.677, 13.948], [-15.797, 1.67, 13.922], [-1.994, 2.828, 14.812], [-10.095, 2.818, 14.802], [-6.041, 5.181, 14.82], [-14.135, 5.213, 14.824], [-0.051, 5.58, 15.043], [-8.148, 5.585, 15.029], [-3.96, 5.59, 15.05], [-12.038, 5.575, 15.004], [-2.003, 0.515, 15.436], [-10.094, 0.507, 15.14], [-6.04, 2.896, 15.258], [-14.122, 2.892, 15.227], [-3.783, 3.818, 16.117], [-11.916, 3.748, 15.887], [-0.188, 3.764, 15.953], [-8.348, 3.812, 16.102], [-9.316, 4.804, 17.805], [-8.269, 2.508, 17.727], [-7.2, 5.997, 17.947], [-11.615, 3.732, 17.804], [-10.472, 7.038, 17.88], [-14.75, 4.86, 17.975], [-13.728, 2.553, 18.113], [-12.664, 6.047, 17.979], [-16.905, 3.706, 17.818], [-15.814, 7.07, 17.928], [-20.256, 4.905, 17.848], [-19.212, 2.678, 17.812], [-18.068, 6.137, 17.616], [-22.332, 3.713, 18.146], [-21.278, 7.119, 17.963], [-8.876, 6.561, 19.675], [-7.837, 4.309, 19.772], [-6.753, 2.02, 19.768], [-10.971, 5.356, 19.675], [-9.933, 3.136, 19.64], [-14.271, 6.531, 19.796], [-13.144, 4.279, 19.757], [-12.037, 2.006, 19.751], [-16.479, 5.452, 19.678], [-15.376, 3.186, 19.761], [-19.581, 6.531, 19.647], [-18.546, 4.302, 19.647], [-17.525, 2.056, 19.626], [-21.754, 5.426, 19.777], [-20.668, 3.131, 19.785], [-9.406, 4.851, 21.579], [-8.33, 2.586, 21.579], [-7.254, 5.984, 21.579], [-11.558, 3.718, 21.579], [-10.482, 7.117, 21.579], [-14.787, 4.851, 21.579], [-13.711, 2.586, 21.579], [-12.635, 5.984, 21.579], [-16.939, 3.718, 21.579], [-15.863, 7.117, 21.579], [-20.168, 4.851, 21.579], [-19.092, 2.586, 21.579], [-18.016, 5.984, 21.579], [-22.32, 3.718, 21.579], [-21.244, 7.117, 21.579], [-8.868, 6.551, 23.36], [-7.792, 4.285, 23.36], [-6.716, 2.019, 23.36], [-11.02, 5.418, 23.36], [-9.944, 3.152, 23.36], [-14.249, 6.551, 23.36], [-13.173, 4.285, 23.36], [-12.096, 2.019, 23.36], [-16.401, 5.418, 23.36], [-15.325, 3.152, 23.36], [-19.63, 6.551, 23.36], [-18.554, 4.285, 23.36], [-17.477, 2.019, 23.36], [-21.782, 5.418, 23.36], [-20.706, 3.152, 23.36]]}, "structure_relaxed_by_DFT": {"cell_angstrom": [[0.0, 5.665, 0.0], [-16.143, 0.0, 0.0], [0.0, 0.0, 28.86]], "elements": ["O", "O", "O", "O", "La", "La", "O", "O", "Sc", "Sc", "Sc", "Sc", "O", "O", "La", "La", "O", "O", "O", "O", "O", "O", "O", "O", "La", "La", "O", "O", "Sc", "Sc", "Sc", "Sc", "O", "O", "La", "La", "O", "O", "O", "O", "O", "O", "O", "O", "La", "La", "O", "O", "Sc", "Sc", "Sc", "Sc", "O", "O", "La", "La", "O", "O", "O", "O", "O", "O", "O", "O", "La", "La", "O", "O", "Sc", "Sc", "Sc", "Sc", "O", "O", "La", "La", "O", "O", "O", "O", "Cu", "Cu", "Cu", "Cu", "Cu", "Cu", "Cu", "Cu", "Cu", "Cu", "Cu", "Cu", "Cu", "Cu", "Cu", "Cu", "Cu", "Cu", "Cu", "Cu", "Cu", "Cu", "Cu", "Cu", "Cu", "Cu", "Cu", "Cu", "Cu", "Cu", "Cu", "Cu", "Cu", "Cu", "Cu", "Cu", "Cu", "Cu", "Cu", "Cu", "Cu", "Cu", "Cu", "Cu", "Cu", "Cu", "Cu", "Cu", "Cu", "Cu", "Cu", "Cu", "Cu", "Cu", "Cu", "Cu", "Cu", "Cu", "Cu", "Cu"], "positions_angstrom": [[-4.155, 0.891, 5.501], [-12.227, 0.891, 5.501], [-7.952, 0.891, 5.5], [-16.024, 0.891, 5.5], [-2.018, 0.109, 6.211], [-10.09, 0.109, 6.211], [-6.054, 3.338, 6.114], [-14.126, 3.338, 6.114], [-16.042, 2.668, 6.434], [-7.97, 2.668, 6.434], [-4.138, 2.668, 6.433], [-12.209, 2.668, 6.433], [-2.018, 2.457, 6.499], [-10.09, 2.457, 6.499], [-6.055, 5.635, 6.536], [-14.126, 5.635, 6.536], [-3.653, 4.466, 7.526], [-11.725, 4.466, 7.526], [-0.382, 4.466, 7.526], [-8.454, 4.466, 7.526], [-4.447, 1.719, 8.154], [-12.518, 1.719, 8.154], [-7.659, 1.718, 8.153], [-15.73, 1.718, 8.153], [-2.019, 2.933, 8.971], [-10.09, 2.933, 8.971], [-6.054, 5.099, 9.076], [-14.125, 5.099, 9.076], [-16.12, 5.636, 9.234], [-8.049, 5.636, 9.234], [-4.059, 5.636, 9.233], [-12.13, 5.636, 9.233], [-2.018, 0.529, 9.326], [-10.09, 0.529, 9.326], [-6.054, 2.774, 9.602], [-14.125, 2.774, 9.602], [-3.618, 3.99, 10.446], [-11.69, 3.99, 10.446], [-0.418, 3.99, 10.446], [-8.489, 3.99, 10.446], [-4.421, 1.143, 11.0], [-12.515, 1.15, 10.974], [-7.66, 1.144, 10.991], [-15.763, 1.147, 10.986], [-2.008, 5.606, 11.824], [-10.092, 5.605, 11.879], [-6.037, 3.346, 12.053], [-14.139, 3.343, 12.05], [-0.024, 2.82, 12.172], [-8.082, 2.814, 12.168], [-4.008, 2.818, 12.176], [-12.093, 2.816, 12.159], [-2.021, 2.273, 12.329], [-10.082, 2.292, 12.315], [-6.054, 0.061, 12.425], [-14.124, 0.066, 12.416], [-3.592, 4.532, 13.338], [-11.745, 4.549, 13.252], [-0.43, 4.551, 13.304], [-8.437, 4.52, 13.306], [-4.369, 1.684, 13.954], [-12.498, 1.664, 13.879], [-7.664, 1.674, 13.926], [-15.818, 1.675, 13.917], [-1.999, 2.836, 14.797], [-10.09, 2.817, 14.786], [-6.039, 5.194, 14.797], [-14.135, 5.232, 14.799], [-0.047, 5.593, 15.046], [-8.134, 5.586, 15.024], [-3.966, 5.593, 15.043], [-12.041, 5.588, 14.998], [-2.007, 0.505, 15.386], [-10.086, 0.48, 14.993], [-6.039, 2.895, 15.22], [-14.121, 2.898, 15.186], [-3.794, 3.824, 16.096], [-11.91, 3.769, 15.872], [-0.187, 3.781, 15.942], [-8.348, 3.822, 16.086], [-9.33, 4.839, 17.772], [-8.3, 2.522, 17.715], [-7.216, 6.013, 17.909], [-11.598, 3.726, 17.775], [-10.496, 7.056, 17.857], [-14.769, 4.878, 17.924], [-13.723, 2.557, 18.057], [-12.674, 6.045, 17.93], [-16.92, 3.715, 17.789], [-15.818, 7.091, 17.889], [-20.249, 4.918, 17.812], [-19.218, 2.665, 17.794], [-18.054, 6.137, 17.618], [-22.34, 3.729, 18.087], [-21.291, 7.126, 17.924], [-8.887, 6.568, 19.631], [-7.835, 4.316, 19.719], [-6.755, 2.037, 19.718], [-10.996, 5.371, 19.633], [-9.938, 3.157, 19.593], [-14.275, 6.54, 19.745], [-13.163, 4.286, 19.697], [-12.053, 2.015, 19.714], [-16.477, 5.457, 19.634], [-15.366, 3.195, 19.71], [-19.6, 6.546, 19.608], [-18.556, 4.308, 19.597], [-17.52, 2.063, 19.591], [-21.77, 5.431, 19.726], [-20.688, 3.15, 19.732], [-9.415, 4.861, 21.513], [-8.338, 2.595, 21.513], [-7.262, 5.994, 21.513], [-11.567, 3.728, 21.513], [-10.491, 7.127, 21.513], [-14.796, 4.861, 21.513], [-13.719, 2.595, 21.513], [-12.643, 5.994, 21.513], [-16.948, 3.728, 21.513], [-15.872, 7.127, 21.513], [-20.176, 4.861, 21.513], [-19.1, 2.595, 21.513], [-18.024, 5.994, 21.513], [-22.329, 3.728, 21.513], [-21.253, 7.127, 21.513], [-8.876, 6.56, 23.294], [-7.8, 4.294, 23.294], [-6.724, 2.029, 23.294], [-11.029, 5.427, 23.294], [-9.953, 3.162, 23.294], [-14.257, 6.56, 23.294], [-13.181, 4.294, 23.294], [-12.105, 2.029, 23.294], [-16.41, 5.427, 23.294], [-15.334, 3.162, 23.294], [-19.638, 6.56, 23.294], [-18.562, 4.294, 23.294], [-17.486, 2.029, 23.294], [-21.791, 5.427, 23.294], [-20.714, 3.162, 23.294]]}, "run_times": ["search of a film's placings with PET-MAD (140 atoms): 151 s on 16 vCPUs (AMD EPYC).", "r²SCAN+rVV10 relaxation of a slab, 5 runs (60 to 140 atoms): 61 to 742 s each on 16 vCPUs (AMD EPYC).", "r²SCAN+rVV10 levels of a slab (140 atoms): 206 s on 16 vCPUs (AMD EPYC)."]}